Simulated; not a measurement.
{"material": "Re(0001) on ZrO₂(111) (baddeleyite structure)", "family": "metal films on oxides and halides", "design": {"metal": "Re(0001)", "substrate": "ZrO2(111)"}, "interface": "Re(0001) on ZrO₂(111) (baddeleyite structure)", "metal_structure": "hcp", "model": "A clean film on a clean face, at 0 K. It is strained to a common cell with at least six of its atoms to a layer, and never to a smaller one or a multiple of that, even where the two lattices match, so it usually meets the face at many different sites. The work of adhesion is the work to part them, or twice the metal's surface energy if that is less. The contact angle follows from it by the Young–Dupré equation.", "method": "r²SCAN+rVV10 with PAW at 450 eV, in the DFT code. The learned potential PET-MAD searched for the face's reconstruction and the film's placing, and DFT relaxed the lowest that it found, with the ceramic's lower half held and the film's outer layers rigid. There is no dipole correction. Each material's crystal and surface energy, and an insulator's band edges, were calculated once beforehand, and aren't among this design's timed runs.", "check_against_measurements": {"summary": "The work of adhesion was compared with published wetting, mostly read at second hand (Harding 1970, Ogino 1973, Li 1992, Gladkikh 2015, and others). Nearly all is of liquid drops, whose works were divided by 0.78, the median ratio of the liquids' measured tensions to the calculated surface energies. On 46 pairs, changes were 0.73 J/m² off, against 0.84 for predicting none, but changes of substrate alone were no better than predicting none, and Fe, Co and Ni on silica came out about 1 J/m² too low. So the least change is supported only for a change of metal. A single contact angle, fitted to all pairs, does better, at 0.60. Pairs that reacted in the laboratory were left out, though some are allowed here, such as Ti on MgO. The angle was not scored, and the height and the barrier are unchecked. Three pairs that were found later, on Y₂O₃ and BaTiO₃, were missed by 0.4 to 0.6 J/m², and leave those figures nearly as they are. Only 16 of the listed crystals were compared, so the rest are unchecked, as are films of Sb, Bi and compounds.", "properties": {"work of adhesion": {"bar": "missed, with an error in a change of 0.73 J/m² where at most 0.45 was allowed, and 73% of signs right where 80% were needed", "least_change_taken_as_resolved": "0.8 J/m²"}}, "failed": {"a work of adhesion's change between two substrates": "an error in a change of 0.68 J/m², against a bar of 0.45 and 0.60 for predicting no change"}}, "caution": "Some of these results are doubtful; see the notes after them.", "work_of_adhesion_J_per_m2": 1.62, "work_to_part_J_per_m2": 1.62, "work_to_part_before_sides_relax_J_per_m2": 3.02, "work_to_part_by_PET_MAD_J_per_m2": 1.32, "given_back_as_sides_relax_J_per_m2": {"film": 0.38, "ceramic": 1.01}, "contact_angle_degrees": 120, "metal_surface_energy_J_per_m2": 3.21, "ceramic_surface_energy_mean_of_both_faces_J_per_m2": 1.57, "first_layer_above_highest_ceramic_atom_angstrom": 1.39, "first_layer_to_nearest_ceramic_atom": {"Re–O": {"least_angstrom": 2.01, "mean_angstrom": 2.49, "film_atoms": 15, "film_atoms_near_the_least": 9, "near_means_within_angstrom": 0.35}, "Re–Zr": {"least_angstrom": 2.93, "mean_angstrom": 3.2, "film_atoms": 15, "film_atoms_near_the_least": 10, "near_means_within_angstrom": 0.35}}, "in_the_top_angstrom_of_a_cell_of_the_bare_face": "4 O and 1 Zr", "area_angstrom2": 98.8, "film_principal_strains": [0.0593, -0.052], "angle_as_laid_between_film_shortest_in_plane_bond_and_face_shortest_repeat_degrees": 27.6, "k_mesh": [4, 2, 1], "electron_barrier_with_HSE06_edges_eV": 1.49, "ceramic_HSE06_gap_on_its_mesh_eV": 5.23, "barrier_range_over_the_middle_atoms_eV": 0.79, "barrier_definition": "The bulk's HSE06 conduction edge, lined up on the electrostatic potential at the slab's middle atoms, less the slab's r²SCAN+rVV10 Fermi level. The range is the span of those atoms' line-ups. That span is between single sites of a thin, relaxed slab, and isn't the mean's error. In 173 test designs the innermost atoms alone moved the mean by at most about 0.25 eV.", "bulk_HSE06_and_r2SCAN_edges_seconds_on_16_CPUs": 103, "crystals": ["ZrO₂ is indexed in P21/c, with a = 5.131 Å, b = 5.232 Å, c = 5.290 Å, β = 99.2°, as DFT relaxed it."], "structure_relaxed_by_PET_MAD": {"cell_angstrom": [[-3.144, 6.743, 0.0], [-11.512, -6.743, 0.0], [0.0, 0.0, 27.253]], "elements": ["O", "O", "O", "O", "O", "O", "O", "O", "Zr", "Zr", "Zr", "Zr", "Zr", "Zr", "Zr", "Zr", "O", "O", "O", "O", "O", "O", "O", "O", "O", "O", "O", "O", "O", "O", "O", "O", "Zr", "Zr", "Zr", "Zr", "Zr", "Zr", "Zr", "Zr", "O", "O", "O", "O", "O", "O", "O", "O", "O", "O", "O", "O", "O", "O", "O", "O", "Zr", "Zr", "Zr", "Zr", "Zr", "Zr", "Zr", "Zr", "O", "O", "O", "O", "O", "O", "O", "O", "Re", "Re", "Re", "Re", "Re", "Re", "Re", "Re", "Re", "Re", "Re", "Re", "Re", "Re", "Re", "Re", "Re", "Re", "Re", "Re", "Re", "Re", "Re", "Re", "Re", "Re", "Re", "Re", "Re", "Re", "Re", "Re", "Re", "Re", "Re", "Re", "Re", "Re", "Re", "Re", "Re", "Re", "Re", "Re", "Re", "Re", "Re", "Re", "Re", "Re", "Re", "Re", "Re", "Re", "Re", "Re", "Re", "Re", "Re", "Re"], "positions_angstrom": [[-4.007, 3.567, 5.5], [-8.192, -3.177, 5.5], [-8.403, 2.902, 5.769], [-12.588, -3.841, 5.769], [-3.177, -1.284, 5.839], [-10.505, -1.284, 5.839], [-6.686, -0.474, 6.024], [-14.014, -0.474, 6.024], [-4.341, 5.273, 6.437], [-8.526, -1.471, 6.437], [-4.935, -1.862, 6.503], [-12.264, -1.862, 6.503], [-2.982, 2.312, 6.693], [-10.31, 2.312, 6.693], [-6.967, 1.599, 6.773], [-11.151, -5.144, 6.773], [-1.545, 0.697, 7.093], [-8.874, 0.697, 7.093], [-4.898, 1.574, 7.156], [-9.082, -5.169, 7.156], [-2.702, 4.116, 7.619], [-6.886, -2.627, 7.619], [-7.02, 3.471, 7.751], [-11.204, -3.272, 7.751], [-4.719, -0.917, 8.326], [-12.047, -0.917, 8.326], [-4.878, 5.175, 8.499], [-9.062, -1.568, 8.499], [-6.898, 0.945, 8.73], [-11.082, -5.798, 8.73], [-2.964, 1.859, 8.908], [-10.292, 1.859, 8.908], [-4.876, 0.882, 9.282], [-12.204, 0.882, 9.282], [-1.451, 0.402, 9.359], [-8.779, 0.402, 9.359], [-6.757, 4.445, 9.516], [-10.941, -2.299, 9.516], [-3.336, 3.961, 9.624], [-7.495, -2.765, 9.605], [-5.216, 2.978, 9.986], [-9.38, -3.764, 9.987], [-5.475, -2.829, 10.176], [-12.834, -2.79, 10.214], [-3.33, -0.343, 10.406], [-10.613, -0.344, 10.378], [-3.545, 5.748, 10.584], [-7.585, -0.947, 10.52], [-1.148, 1.386, 11.152], [-8.37, 1.387, 11.161], [-5.318, 0.816, 11.542], [-12.768, 0.731, 11.334], [-3.324, 3.242, 11.713], [-7.469, -3.438, 11.632], [-6.685, 4.165, 11.821], [-10.836, -2.607, 11.794], [-8.646, 3.157, 12.163], [-12.777, -3.578, 12.175], [-5.174, 2.779, 12.313], [-9.307, -4.114, 12.189], [-0.028, -0.011, 12.368], [-7.337, -0.035, 12.356], [-3.953, -0.578, 12.476], [-11.222, -0.561, 12.438], [-5.845, -1.544, 12.735], [-13.156, -1.408, 12.81], [-1.868, -0.631, 13.1], [-9.146, -0.673, 12.894], [-7.077, 1.979, 13.307], [-11.148, -4.794, 13.041], [-2.34, 1.972, 13.78], [-11.044, 1.328, 13.166], [-23.102, -3.31, 15.294], [-25.704, -2.123, 15.262], [-20.798, -2.075, 14.809], [-23.534, -0.697, 14.938], [-26.044, 0.748, 15.128], [-18.573, -0.8, 15.323], [-21.127, 0.659, 15.129], [-23.7, 1.995, 15.267], [-16.239, 0.437, 14.998], [-18.755, 1.822, 14.942], [-21.353, 3.305, 14.988], [-13.954, 1.972, 15.087], [-16.47, 3.267, 15.235], [-19.121, 4.605, 15.123], [-16.673, 5.839, 15.022], [-21.53, -3.56, 17.356], [-24.153, -2.156, 17.36], [-19.275, -2.272, 17.258], [-21.844, -0.906, 17.061], [-24.443, 0.477, 17.223], [-16.913, -0.894, 17.319], [-19.563, 0.481, 17.342], [-22.095, 1.802, 17.32], [-14.635, 0.474, 17.142], [-17.222, 1.795, 17.275], [-19.794, 3.14, 17.171], [-23.881, -4.893, 17.294], [-14.902, 3.148, 17.326], [-17.521, 4.521, 17.289], [-26.766, -0.829, 17.287], [-23.159, -3.516, 19.528], [-25.742, -2.167, 19.528], [-20.857, -2.167, 19.528], [-23.44, -0.819, 19.528], [-26.023, 0.53, 19.528], [-18.554, -0.819, 19.528], [-21.137, 0.53, 19.528], [-23.72, 1.879, 19.528], [-16.252, 0.53, 19.528], [-18.835, 1.879, 19.528], [-21.418, 3.227, 19.528], [-13.949, 1.879, 19.528], [-16.532, 3.227, 19.528], [-19.115, 4.576, 19.528], [-16.813, 5.925, 19.528], [-21.531, -3.516, 21.753], [-24.114, -2.167, 21.753], [-19.228, -2.167, 21.753], [-21.811, -0.819, 21.753], [-24.394, 0.53, 21.753], [-16.926, -0.819, 21.753], [-19.509, 0.53, 21.753], [-22.092, 1.879, 21.753], [-14.624, 0.53, 21.753], [-17.206, 1.879, 21.753], [-19.789, 3.227, 21.753], [-23.833, -4.865, 21.753], [-14.904, 3.227, 21.753], [-17.487, 4.576, 21.753], [-26.697, -0.819, 21.753]]}, "structure_relaxed_by_DFT": {"cell_angstrom": [[-3.144, 6.743, 0.0], [-11.512, -6.743, 0.0], [0.0, 0.0, 27.253]], "elements": ["O", "O", "O", "O", "O", "O", "O", "O", "Zr", "Zr", "Zr", "Zr", "Zr", "Zr", "Zr", "Zr", "O", "O", "O", "O", "O", "O", "O", "O", "O", "O", "O", "O", "O", "O", "O", "O", "Zr", "Zr", "Zr", "Zr", "Zr", "Zr", "Zr", "Zr", "O", "O", "O", "O", "O", "O", "O", "O", "O", "O", "O", "O", "O", "O", "O", "O", "Zr", "Zr", "Zr", "Zr", "Zr", "Zr", "Zr", "Zr", "O", "O", "O", "O", "O", "O", "O", "O", "Re", "Re", "Re", "Re", "Re", "Re", "Re", "Re", "Re", "Re", "Re", "Re", "Re", "Re", "Re", "Re", "Re", "Re", "Re", "Re", "Re", "Re", "Re", "Re", "Re", "Re", "Re", "Re", "Re", "Re", "Re", "Re", "Re", "Re", "Re", "Re", "Re", "Re", "Re", "Re", "Re", "Re", "Re", "Re", "Re", "Re", "Re", "Re", "Re", "Re", "Re", "Re", "Re", "Re", "Re", "Re", "Re", "Re", "Re", "Re"], "positions_angstrom": [[-4.007, 3.567, 5.5], [-8.192, -3.177, 5.5], [-8.403, 2.902, 5.769], [-12.588, -3.841, 5.769], [-3.177, -1.284, 5.839], [-10.505, -1.284, 5.839], [-6.686, -0.474, 6.024], [-14.014, -0.474, 6.024], [-4.341, 5.273, 6.437], [-8.526, -1.471, 6.437], [-4.935, -1.862, 6.503], [-12.264, -1.862, 6.503], [-2.982, 2.312, 6.693], [-10.31, 2.312, 6.693], [-6.967, 1.599, 6.773], [-11.151, -5.144, 6.773], [-1.545, 0.697, 7.093], [-8.874, 0.697, 7.093], [-4.898, 1.574, 7.156], [-9.082, -5.169, 7.156], [-2.702, 4.116, 7.619], [-6.886, -2.627, 7.619], [-7.02, 3.471, 7.751], [-11.204, -3.272, 7.751], [-4.719, -0.917, 8.326], [-12.047, -0.917, 8.326], [-4.878, 5.175, 8.499], [-9.062, -1.568, 8.499], [-6.898, 0.945, 8.73], [-11.082, -5.798, 8.73], [-2.964, 1.859, 8.908], [-10.292, 1.859, 8.908], [-4.876, 0.882, 9.282], [-12.204, 0.882, 9.282], [-1.451, 0.402, 9.359], [-8.779, 0.402, 9.359], [-6.757, 4.445, 9.516], [-10.941, -2.299, 9.516], [-3.318, 3.967, 9.641], [-7.496, -2.763, 9.622], [-5.218, 2.975, 9.969], [-9.39, -3.759, 9.984], [-5.487, -2.789, 10.162], [-12.833, -2.755, 10.218], [-3.321, -0.325, 10.38], [-10.612, -0.351, 10.363], [-3.554, 5.744, 10.583], [-7.627, -0.955, 10.547], [-1.062, 1.434, 11.099], [-8.412, 1.399, 11.137], [-5.33, 0.795, 11.484], [-12.767, 0.711, 11.3], [-3.318, 3.229, 11.711], [-7.469, -3.488, 11.628], [-6.674, 4.2, 11.765], [-10.847, -2.618, 11.814], [-8.63, 3.2, 12.155], [-12.783, -3.593, 12.201], [-5.196, 2.739, 12.258], [-9.319, -4.114, 12.196], [-0.002, -0.005, 12.36], [-7.347, 0.008, 12.356], [-3.894, -0.562, 12.457], [-11.227, -0.558, 12.408], [-5.844, -1.49, 12.763], [-13.139, -1.413, 12.848], [-1.885, -0.474, 12.993], [-9.164, -0.645, 12.896], [-7.094, 2.049, 13.171], [-11.113, -4.825, 13.084], [-2.323, 1.974, 13.769], [-11.212, 1.27, 13.229], [-23.106, -3.382, 15.327], [-25.696, -2.185, 15.297], [-20.822, -2.161, 14.823], [-23.538, -0.732, 14.942], [-26.069, 0.666, 15.21], [-18.563, -0.964, 15.356], [-21.129, 0.51, 15.356], [-23.7, 1.936, 15.375], [-16.252, 0.337, 14.988], [-18.777, 1.701, 14.918], [-21.35, 3.166, 14.942], [-13.983, 1.889, 15.174], [-16.523, 3.148, 15.33], [-19.137, 4.45, 15.28], [-16.702, 5.757, 15.118], [-21.565, -3.622, 17.375], [-24.17, -2.234, 17.329], [-19.281, -2.389, 17.27], [-21.863, -1.003, 17.238], [-24.448, 0.391, 17.313], [-16.93, -0.996, 17.354], [-19.519, 0.347, 17.389], [-22.102, 1.737, 17.361], [-14.651, 0.364, 17.184], [-17.236, 1.688, 17.274], [-19.798, 3.008, 17.215], [-23.892, -4.985, 17.35], [-14.91, 3.043, 17.38], [-17.506, 4.403, 17.399], [-26.77, -0.922, 17.306], [-23.138, -3.529, 19.572], [-25.72, -2.181, 19.572], [-20.835, -2.181, 19.572], [-23.418, -0.832, 19.572], [-26.001, 0.517, 19.572], [-18.533, -0.832, 19.572], [-21.116, 0.517, 19.572], [-23.698, 1.865, 19.572], [-16.23, 0.517, 19.572], [-18.813, 1.865, 19.572], [-21.396, 3.214, 19.572], [-13.928, 1.865, 19.572], [-16.51, 3.214, 19.572], [-19.094, 4.563, 19.572], [-16.791, 5.911, 19.572], [-21.509, -3.529, 21.797], [-24.092, -2.181, 21.797], [-19.207, -2.181, 21.797], [-21.79, -0.832, 21.797], [-24.372, 0.517, 21.797], [-16.904, -0.832, 21.797], [-19.487, 0.517, 21.797], [-22.07, 1.865, 21.797], [-14.602, 0.517, 21.797], [-17.185, 1.865, 21.797], [-19.768, 3.214, 21.797], [-23.812, -4.878, 21.797], [-14.882, 3.214, 21.797], [-17.465, 4.563, 21.797], [-26.675, -0.832, 21.797]]}, "notes_on_the_results": {"warnings": ["The ceramic's top, from which the height is taken, is at its highest O, and 0.39 Å above the bare face's. Of the atoms in its outer 1 Å, 1 of 8 O has risen by 0.39 Å and 2 of 8 O have sunk by 0.15 Å. The rest have kept their heights within 0.1 Å."]}, "run_times": ["search of a film's placings with PET-MAD (132 atoms): 109 s on 16 vCPUs (AMD EPYC).", "r²SCAN+rVV10 relaxation of a slab, 5 runs (60 to 132 atoms): 58 to 911 s each on 16 vCPUs (AMD EPYC, Intel Xeon).", "r²SCAN+rVV10 levels of a slab (132 atoms): 81 s on 16 vCPUs (AMD EPYC)."]}